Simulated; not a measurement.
{"formula": "La3PtGa3", "space_group": "Imm2", "property": "electric field gradients and quadrupole couplings", "method": {"name": "r²SCAN", "program": "dft", "known_error": "These runs use the DFT code's usual PAW data, as the ground state did."}, "notes": ["The gradients are for atoms at rest. Vzz is the tensor's principal value of largest size. A coupling is the size of eQVzz/h, for the isotope's tabulated quadrupole moment Q (Stone, IAEA, INDC(NDS)-0833, 2021). A site's number counts its element's sites in the structure's order.", "Spin–orbit coupling is left out, which can move the gradients at and beside Pt. In our tests it moved some heavy elements' by next to nothing, and Bi's in Bi₂Se₃ by over half.", "We haven't compared a gradient at Pt with measurement, so the known error doesn't cover it.", "The gradients are those of the magnetic state, whose order, uneven filling of the orbitals or slight distortion can give a site a gradient or an asymmetry that the structure's symmetry forbids. Where it makes a site's atoms differ, the largest is given. An NQR line leaves out the hyperfine field of that order, which would split it."], "caution": "Some of these results are doubtful; see the notes after them.", "values": {"sites": {"La1": {"Vzz_1e21_V_per_m2": -6.15, "asymmetry": 0.98, "isotope": "139La", "quadrupole_coupling_size_MHz": 30.7, "highest_NQR_line_MHz": 5.89}, "La2": {"Vzz_1e21_V_per_m2": -2.49, "asymmetry": 0.32, "isotope": "139La", "quadrupole_coupling_size_MHz": 12.4, "highest_NQR_line_MHz": 2.63}, "La3": {"Vzz_1e21_V_per_m2": 5.43, "asymmetry": 0.64, "isotope": "139La", "quadrupole_coupling_size_MHz": 27.1, "highest_NQR_line_MHz": 5.55}, "Pt": {"Vzz_1e21_V_per_m2": 36.1, "asymmetry": 0.15, "Vzz_axis": "along a"}, "Ga1": {"Vzz_1e21_V_per_m2": 6.99, "asymmetry": 0.57, "isotope": "69Ga", "quadrupole_coupling_size_MHz": 28.9, "highest_NQR_line_MHz": 15.2}, "Ga2": {"Vzz_1e21_V_per_m2": 1.99, "asymmetry": 0.93, "isotope": "69Ga", "quadrupole_coupling_size_MHz": 8.24, "highest_NQR_line_MHz": 4.67}, "Ga3": {"Vzz_1e21_V_per_m2": -2.19, "asymmetry": 0.9, "isotope": "69Ga", "quadrupole_coupling_size_MHz": 9.05, "highest_NQR_line_MHz": 5.1}}}, "structure": {"cell": {"a": 4.424, "b": 4.375, "c": 18.854}, "sites": [["La", "2a", 0, 0, 0], ["La", "2a", 0, 0, 0.3672], ["La", "2b", 0, 0.5, 0.1816], ["Pt", "2b", 0, 0.5, 0.6114], ["Ga", "2a", 0, 0, 0.5434], ["Ga", "2a", 0, 0, 0.8217], ["Ga", "2b", 0, 0.5, 0.7448]], "relaxed_in": "r²SCAN", "starting_structure": "a calculated one from the Alexandria database"}, "ground_state": {"method": "r²SCAN", "program": "dft", "energy_above_hull_meV_per_atom": 79, "magnetic_order": "ferromagnetic", "kind_of_order_is_decided_in_this_method": false}, "notes_on_the_results": {"notes": ["By Löwdin's projections in the DFT code, Pt's d orbitals hold 8.96 electrons, and dxy + dx²−y² − (dxz + dyz)/2 − dz² is −0.05, with z along the axis of Vzz. These counts move charge from anions to cations, so they compare only between sites with like neighbours, and to about 0.03 electron. A positive imbalance makes Vzz more positive, but uneven p orbitals, which aren't counted, often outweigh it.", "The gradient at Pt is what is left of large parts that cancel.", "At La1, La2, La3, Ga1, Ga2 and Ga3, a coarser mesh of k-points may change the gradient by up to a quarter, or by 0.04 × 10²¹ V/m² where it is small.", "Where the asymmetry is near 1, Vzz's sign and axis say little.", "The remaining notes are on the crystal's structure and ground state.", "The magnetic order is undecided, since the lowest states are too close to rank with confidence. DFT often gives a metal weak moments that the real one lacks, so this one's may not be real."]}, "run_times": {"this_property": ["r²SCAN single point with electric field gradients (7 atoms, 2,352 k-points, spin-polarised): 5.1 min on 16 vCPUs (Intel Xeon).", "r²SCAN single point with electric field gradients on a coarser k-mesh as a check (7 atoms, 1,125 k-points, spin-polarised): 14 min on 4 vCPUs (Intel Xeon).", "r²SCAN single point (7 atoms, 512 k-points, spin-polarised): 67 s on 16 vCPUs (AMD EPYC).", "Together these used 2.6 vCPU-hours."]}}